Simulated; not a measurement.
{"formula": "Bi4O7", "space_group": "P-1", "property": "vacancy", "of": {"defect": "Bi vacancy", "charge": 0}, "method": {"name": "r²SCAN supercell, relaxed in a fixed cell", "program": "dft", "known_error": "In 25 pure metals the vacancy's energy was 0.3 eV from the measured one on average and up to 1.1 eV off, and five vacancies other than O's in compounds with a gap were 0.2 to 1.1 eV too low; no alloy or metallic compound was checked, and of magnetic compounds only two oxides, whose O vacancies were 0.3 and 0.9 eV too high."}, "notes": ["Only the neutral defect was calculated, though in a crystal with a gap a charged one may cost less.", "An element's sites are numbered in the order in which the structure lists them.", "The values leave out spin–orbit coupling.", "The remaining notes are on the crystal's structure and ground state.", "The gap in r²SCAN is typically 20 to 30% too narrow, by our tests."], "values": {"formation_energy_with_its_atom_put_in_its_element_eV": null, "element_as": null, "change_of_net_moment_muB": null}, "structure": {"cell": {"a": 6.768, "b": 7.008, "c": 7.817, "alpha": 72.69, "beta": 88.8, "gamma": 76.67}, "sites": [["Bi", "1a", 0, 0, 0], ["Bi", "1b", 0, 0, 0.5], ["Bi", "2i", 0.2631, 0.4889, 0.3807], ["Bi", "2i", 0.2739, 0.5193, 0.875], ["Bi", "2i", 0.4837, 0.0065, 0.7586], ["O", "2i", 0.1113, 0.9113, 0.7733], ["O", "2i", 0.1017, 0.6817, 0.535], ["O", "2i", 0.1063, 0.6836, 0.1304], ["O", "2i", 0.2861, 0.0463, 0.4372], ["O", "2i", 0.2844, 0.068, 0.0234], ["O", "2i", 0.4758, 0.3759, 0.6907], ["O", "2i", 0.4739, 0.3387, 0.132]], "relaxed_in": "r²SCAN", "starting_structure": "a measured one from the Crystallography Open Database"}, "ground_state": {"method": "r²SCAN", "program": "dft", "energy_above_hull_meV_per_atom": 0, "magnetic_order": "none"}, "notes_on_the_results": {"notes": ["Its energy isn't settled. Of the 29 atoms over 5.2 Å away, it moves 2 by more than the 0.5 Å that is allowed. The largest such move is O's 0.86 Å, so the supercell may be too small for it, or the crystal unstable. In a supercell of 66 atoms that repeats every 10.2 Å, the calculation gave 5.33 eV for the vacancy on Bi4, against rhombohedral Bi (space group R-3m). The cell's net moment changed by 1.00 μB. A lone vacancy's energy in this crystal may be very different, so nothing here counts as a value. A learned potential (PET-OMat) gave DFT its first guess. 12 further starting structures for DFT, on three of the sites, had a new bond between two of the vacancy's anions. Those gave no clearly lower form."]}, "run_times": {"this_property": ["The learned potential PET-OMat, relaxations of a supercell with a vacancy (65 atoms, 5 defect positions): 2.5 min on 16 vCPUs (AMD EPYC).", "r²SCAN relaxation in a fixed cell, 41 runs (8 k-points): from 55 s (65 atoms, 9 steps) to 2.5 min (65 atoms, spin-polarised, 13 steps) on 16 vCPUs (AMD EPYC), summing to 61 min.", "r²SCAN single point, 51 runs: from 14 s (22 atoms, 54 k-points) to 1.8 min (65 atoms, 18 k-points, spin-polarised) on 16 vCPUs (AMD EPYC), summing to 42 min.", "r²SCAN single point (22 atoms, 24 k-points): 15 s on 4 vCPUs (AMD EPYC).", "Together these used 28 vCPU-hours.", "Its runs, timed or not, include those on the perfect crystal, but not any shared ones behind its element's energy."]}}